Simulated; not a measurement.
{"material": "amorphous Si₉₀Mg₁₀ oxide", "nominal_atomic_percent": {"Mg": 3.45, "O": 65.52, "Si": 31.03}, "how_its_cells_were_made": "The learned potential PET-MAD-S 1.6 cooled 6 melts of about 100 atoms (starting temperature 4200 to 4500 K) at 92 to 99 K/ps, with its pressure corrected to DFT's, to 45% of their starting temperature, and then to 300 K in a few ps. VASP, in r²SCAN+rVV10 without spin, then relaxed each glass's atoms and volume at 0 K. Springs kept the hot anions from pairing. So fast a quench leaves more disorder than a real glass has, and the composition may really crystallise or unmix.", "cell": "Number 2 of 6. One cell's values scatter about the glass's.", "atoms_in_the_cell": {"Mg": 4, "O": 66, "Si": 31}, "structure": {"method": "A learned potential's quench, last relaxed in r²SCAN+rVV10 by our DFT code.", "cubic_cell_side_angstrom": 11.293, "positions_angstrom": {"Mg": [[8.73, 4.36, 2.97], [9.28, 7.18, 9.81], [2.3, 2.91, 4.61], [10.0, 3.04, 5.66]], "O": [[8.2, 8.62, 9.49], [3.54, 8.21, 5.39], [1.43, 7.07, 9.01], [2.64, 1.18, 1.0], [5.32, 3.82, 6.26], [6.14, 1.83, 8.92], [3.66, 0.9, 8.49], [5.44, 4.8, 11.17], [10.2, 6.78, 8.0], [11.26, 3.39, 8.21], [5.09, 8.28, 2.05], [7.76, 11.22, 9.76], [4.84, 4.71, 8.6], [9.3, 6.58, 2.7], [5.25, 5.28, 2.47], [5.77, 2.85, 3.83], [4.02, 7.5, 9.85], [10.14, 6.72, 0.06], [5.11, 8.06, 7.5], [0.94, 5.56, 6.95], [0.7, 3.08, 5.78], [10.05, 3.26, 10.55], [7.53, 4.34, 1.54], [5.8, 6.88, 5.3], [2.83, 5.89, 1.99], [1.11, 3.3, 0.48], [8.52, 0.05, 4.78], [1.44, 10.89, 7.45], [7.69, 6.19, 7.07], [10.79, 0.36, 3.58], [1.93, 7.5, 0.16], [2.71, 3.67, 7.28], [4.88, 0.66, 10.9], [0.43, 6.84, 2.21], [3.73, 5.98, 6.66], [6.93, 9.45, 0.39], [3.94, 2.88, 10.12], [3.25, 9.6, 8.67], [4.04, 10.1, 3.71], [5.98, 0.51, 4.79], [1.13, 2.37, 2.93], [8.99, 4.71, 8.75], [1.68, 9.95, 5.02], [8.36, 7.34, 4.9], [7.31, 4.85, 4.72], [5.05, 0.92, 2.24], [9.85, 2.86, 3.78], [0.68, 8.32, 6.85], [7.6, 2.44, 5.64], [10.6, 10.41, 5.94], [5.73, 9.62, 9.43], [7.55, 8.54, 2.69], [3.52, 1.49, 4.39], [10.36, 1.94, 1.43], [9.7, 4.8, 6.15], [3.26, 4.55, 4.26], [3.74, 10.21, 1.08], [3.39, 3.44, 1.91], [10.38, 4.58, 1.6], [6.79, 6.78, 0.83], [8.85, 2.07, 8.5], [9.82, 9.17, 3.74], [2.9, 5.26, 10.3], [7.39, 0.35, 7.15], [3.83, 10.66, 6.35], [2.47, 8.43, 2.55]], "Si": [[9.8, 3.31, 8.99], [4.97, 1.39, 3.81], [4.3, 4.45, 10.1], [4.68, 1.55, 9.58], [2.1, 2.59, 1.55], [8.79, 7.94, 3.48], [3.29, 9.78, 5.09], [6.58, 8.26, 1.43], [9.17, 5.59, 7.39], [10.79, 3.3, 0.65], [0.77, 9.87, 6.36], [7.22, 9.69, 10.08], [2.57, 6.84, 10.14], [4.1, 0.47, 1.01], [6.42, 3.51, 5.13], [3.85, 9.24, 2.34], [7.33, 0.78, 5.59], [1.92, 7.16, 1.74], [10.41, 6.24, 1.51], [10.83, 1.85, 2.98], [3.05, 10.9, 7.75], [9.92, 10.61, 4.48], [0.55, 6.94, 7.67], [7.54, 1.04, 8.62], [1.08, 3.94, 7.09], [6.28, 5.24, 1.2], [4.13, 4.51, 7.16], [3.73, 4.81, 2.78], [4.53, 7.29, 6.22], [7.27, 6.33, 5.51], [4.57, 8.69, 8.89]]}}, "density": {"method": "The volume that VASP's r²SCAN+rVV10 gave after the learned potential's quench.", "known_error": "It was 4% from the measured density (root mean square) in 45 oxide glasses and dense films.", "g_per_cm3": 2.33}, "thermal_conductivity": {"method": "Calculated by the harmonic theory of Allen and Feldman, in r²SCAN+rVV10 without spin, by our plane-wave PAW DFT code. That relaxed the cell's atoms again at its volume, to 0.003 eV/Å, and found its force constants by perturbation theory, at 500 eV and Γ. They were interpolated to 4×4×4 wavevectors, with the long-ranged forces of the Born charges. A mode's diffusivity sums its couplings to the others by the heat flux, and we gave that sum's delta function a Gaussian's standard deviation of 1.5 meV, which is four spacings of the lower half of the modes. The modes have Bose–Einstein statistics, and the structure is frozen at every temperature. Anharmonicity, the long free paths of sound waves, any electrons' heat and a film's interfaces are left out.", "known_error": "It usually reads low, and it failed its check on films. For about 55 bulk oxide glasses at room temperature, it gave a median 0.8 of the measured value, and 0.65 to 1.1 for eight in ten. About a quarter of those were measured as diffusivities, which we multiplied by our own heat capacities. For 19 oxide and nitride films the median was 0.8 too, but that range was 0.5 to 1.6, and it predicted the changes between one laboratory's films no better than assuming none. In–Zn and In–Ga–Zn oxides read 0.45 to 0.75, and no oxide of Hf or Zr could be checked. Other temperatures are nearly unchecked, and the cold values can be much lower still, as Si₃N₄'s was at 100 K.", "cautions": ["Some of these results are doubtful; see the notes after them."], "at_300_k_w_per_m_k": 0.979, "along_x_y_and_z_at_300_k_w_per_m_k": [1.0, 0.958, 0.975], "by_temperature_w_per_m_k": {"100 K": 0.489, "150 K": 0.679, "200 K": 0.812, "250 K": 0.908, "300 K": 0.979, "400 K": 1.08, "500 K": 1.14, "600 K": 1.18}, "notes_on_the_results": {"cautions": ["In this cell, some interpolated modes away from Γ are imaginary, and are left out."]}}, "dielectric_response": {"method": "Perturbation theory in r²SCAN+rVV10 by our DFT code, on a shifted 2×2×2 mesh, with the ions' part from the harmonic modes at Γ. One soft mode can dominate that part in a cell.", "known_error": "These weren't themselves checked against measurements. In 356 oxide cells both constants were a median 2% above those of a method in VASP, whose static constant erred by about 25% against measured oxides. That one was 1.6 to 1.8 times too high for five of nine films with much La or Zr, and only 0.4 to 0.6 of the four highest measured constants, those of Nb₂O₅, SrTa₂O₆, LaLuO₃ and a bismuth borate.", "electronic_dielectric_constant": 2.23, "static_dielectric_constant": 4.68, "mean_born_charges_e": {"Mg": 1.98, "O": -1.63, "Si": 3.21}}, "run_times": ["r²SCAN+rVV10 relaxation, perturbation theory with a field and Allen–Feldman sums in our DFT code (101 atoms): 420 s on 16 vCPUs (AMD EPYC)."]}